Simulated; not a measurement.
{"formula": "Ba2AsBr", "space_group": "R-3m", "property": "orbital make-up of the electronic states", "method": {"name": "r²SCAN+rVV10, with Löwdin's projections of the states", "program": "our DFT code", "known_error": "In our tests on 61 crystals, our DFT code and VASP agreed within 0.05 eV on a centre and 1 point on a share nine times in ten, but another choice of orbitals often changes a share by 10 to 60% of itself, and typically moves a centre by 0.1 eV, or by 0.3 for an early metal's d and 0.7 for a metal's p."}, "notes": ["Our DFT code projects the states on free atoms' orbitals, made orthogonal by Löwdin's method, and our own script averages over energy, so counts and shares are approximate.", "A shell's centre is the mean energy of the middle 80% of its filled states, over all its element's atoms, and its marks are the means around their 10% and 90% points. Its count includes its share of the bonds, so a formally empty shell has one too.", "Energies are from the valence-band top, and states are counted down to −17 eV. A shell may have gaps between its marks, so its centre is a mean and needn't be a level. Weight in a distant band can pull a mark far out, and the centre too.", "The shares of the highest filled and the lowest empty state are means over any states that are degenerate with them. Those within 0.3 eV can differ, since a flatter band nearby can outweigh that state.", "The rest of the states lies in shells that aren't named, such as most elements' outer s, or in no orbital, as between the atoms. Most metals' empty p shells aren't projected on, so their neighbours' counts and shares take in part of that weight.", "The empty d shell of Ba is projected on for the shares, and not for the counts.", "The d shell of Ba is wide enough to take in part of the neighbours' states, so its weight in the filled states can be too high.", "These states are calculated without spin–orbit coupling, which would split Ba 5p and Br 4p.", "The remaining notes are on the crystal's structure and ground state.", "The gap in r²SCAN+rVV10 is typically 20 to 30% too narrow, by our tests."], "structure": {"cell": {"a": 4.759, "c": 23.277}, "sites": [["Ba", "6c", 0, 0, 0.2599], ["As", "3a", 0, 0, 0], ["Br", "3b", 0, 0, 0.5]], "relaxed_in": "r²SCAN+rVV10", "starting_structure": "a calculated one, made by putting other elements into a structure from the Materials Project or the Crystallography Open Database and relaxing it with the learned potential PET-OMat"}, "values": {"filled_shells": {"Ba 5p": {"electrons_per_atom": 6.0, "centre_eV": -12.89, "lower_mark_eV": -13.2, "upper_mark_eV": -12.7}, "As 4s": {"electrons_per_atom": 1.8, "centre_eV": -8.27, "lower_mark_eV": -9.6, "upper_mark_eV": -8.2}, "As 4p": {"electrons_per_atom": 5.0, "centre_eV": -0.34, "lower_mark_eV": -1.0, "upper_mark_eV": -0.1}, "Br 4p": {"electrons_per_atom": 5.8, "centre_eV": -4.19, "lower_mark_eV": -4.4, "upper_mark_eV": -4.0}}, "shares_within_0.3_eV_of_the_valence_band_top_percent": {"As 4p": 69, "Ba 5d": 26, "Br 4p": 1, "the rest": 4}, "shares_within_0.3_eV_of_the_conduction_band_bottom_percent": {"Ba 5d": 95, "As 4p": 1, "Br 4p": 1, "the rest": 3}, "shares_of_the_highest_filled_state_percent": {"As 4p": 71, "Ba 5d": 23, "Br 4p": 2, "the rest": 3}, "shares_of_the_lowest_empty_state_percent": {"Ba 5d": 97, "the rest": 3}}, "ground_state": {"method": "r²SCAN+rVV10", "program": "our DFT code", "energy_above_hull_meV_per_atom": 0, "magnetic_order": "none"}, "notes_on_the_results": {"notes": ["The highest energy at which Ba 5p holds most of the states is −12.70 eV, and the next band begins 4.25 eV above that."]}, "run_times": {"this_property": ["Our DFT code, r²SCAN+rVV10 single point with density of states, 2 runs (4 atoms, 6×6×6 k-mesh, 14×14×14 k-mesh for the density of states): 7 to 25 s each on 16 vCPUs.", "Of these, the runs added for the analysis of the shells (methods run: r²SCAN+rVV10) used 1.9 vCPU-minutes.", "Of these, the runs added for the analysis of the band edges (methods run: r²SCAN+rVV10) used 6.7 vCPU-minutes.", "A calculation may also rest on runs that weren't added for it."]}}